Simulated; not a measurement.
{"series": "Ions by the loss of X from SiHIX, in the gas", "what_changes": "the ligand X", "about": "These values are gathered from the members' own records, and the series may have further members that aren't given here. A pair of members is compared in the methods that have both. The methods disagree on it if two put it in opposite orders, each by more than any stated margin, and it's otherwise too close to tell if one is within that margin. Signs are counted likewise. A percentage is null where the mean size is within the margin. Agreement between methods doesn't show that they're right.", "quantities": [{"quantity": "the threshold at 0 K of dissociative attachment, with the electron on what is lost, in eV", "methods_and_checks": ["A threshold is the least energy that an electron has to bring for the parts at rest, with no barrier or resonance calculated, and a negative one means that the step gives out energy. Single points in PySCF, in a triple-zeta basis with diffuse functions (quadruple zeta for CCSD(T)), on ωB97X-D3(BJ) structures, with a shared spin–orbit shift and, unless the value is vertical, zero-point energy. A member may never have been made. Each ion has the lowest form that any start reached. Other isomers weren't searched for, and may lie lower. Thresholds of attachment aren't checked against measurements."], "members": [{"member": "e⁻ + SiHFI → SiHI + F⁻ (X = F)", "ωB97M-V": 1.59, "PBE0-D3(BJ)": 1.83, "r²SCAN-D4": 2.01, "B2GP-PLYP-D3(BJ)": 1.72, "CCSD(T)": 1.67}, {"member": "e⁻ + SiHClI → SiHI + Cl⁻ (X = Cl)", "ωB97M-V": -0.35, "PBE0-D3(BJ)": -0.04, "r²SCAN-D4": 0.05, "B2GP-PLYP-D3(BJ)": -0.18, "CCSD(T)": -0.28}, {"member": "e⁻ + SiHBrI → SiHI + Br⁻ (X = Br)", "ωB97M-V": -0.76, "PBE0-D3(BJ)": -0.43, "r²SCAN-D4": -0.36, "B2GP-PLYP-D3(BJ)": -0.56, "CCSD(T)": -0.7}], "agreement": {"margin": 0.05, "all methods": {"on_each_member's_sign": {"agree": 2, "disagree": 0, "too_close_to_tell": 1}, "on_each_pair's_order": {"agree": 3, "disagree": 0}}, "PBE0-D3(BJ) against ωB97M-V": {"on_each_member's_sign": {"agree": 2, "disagree": 0, "too_close_to_tell": 1}, "on_each_pair's_order": {"agree": 3, "disagree": 0}, "mean_difference": 0.293, "mean_absolute_difference_as_percent_of_the_mean_size": 32.6, "mean_absolute_difference_in_changes_between_members_as_percent_of_their_mean_size": 3.8}, "r²SCAN-D4 against ωB97M-V": {"on_each_member's_sign": {"agree": 2, "disagree": 0, "too_close_to_tell": 1}, "on_each_pair's_order": {"agree": 3, "disagree": 0}, "mean_difference": 0.407, "mean_absolute_difference_as_percent_of_the_mean_size": 45.2, "mean_absolute_difference_in_changes_between_members_as_percent_of_their_mean_size": 0.9}, "B2GP-PLYP-D3(BJ) against ωB97M-V": {"on_each_member's_sign": {"agree": 3, "disagree": 0}, "on_each_pair's_order": {"agree": 3, "disagree": 0}, "mean_difference": 0.167, "mean_absolute_difference_as_percent_of_the_mean_size": 18.5, "mean_absolute_difference_in_changes_between_members_as_percent_of_their_mean_size": 3.0}, "CCSD(T) against ωB97M-V": {"on_each_member's_sign": {"agree": 3, "disagree": 0}, "on_each_pair's_order": {"agree": 3, "disagree": 0}, "mean_difference": 0.07, "mean_absolute_difference_as_percent_of_the_mean_size": 7.8, "mean_absolute_difference_in_changes_between_members_as_percent_of_their_mean_size": 0.9}}}, {"quantity": "the threshold at 0 K of dissociative ionisation, in eV", "methods_and_checks": ["A threshold is the least energy that an electron has to bring for the parts at rest, with no barrier or resonance calculated, and a negative one means that the step gives out energy. Single points in PySCF, in a triple-zeta basis with diffuse functions (quadruple zeta for CCSD(T)), on ωB97X-D3(BJ) structures, with a shared spin–orbit shift and, unless the value is vertical, zero-point energy. A member may never have been made. Each ion has the lowest form that any start reached. Other isomers weren't searched for, and may lie lower. The check that follows covers only the members that are marked as within it. On 16 measured thresholds of dissociative ionisation (of halomethanes, three hydrides and three carbonyls), ωB97M-V is off by a mean of 0.25 eV (2.1%), which passes the limit of 3% that was set beforehand, as do its trends."], "members": [{"member": "e⁻ + SiHFI → SiHI⁺ + F + 2 e⁻ (X = F)", "ωB97M-V": 13.73, "PBE0-D3(BJ)": 13.69, "r²SCAN-D4": 13.83, "B2GP-PLYP-D3(BJ)": 13.71, "CCSD(T)": 13.79}, {"member": "e⁻ + SiHClI → SiHI⁺ + Cl + 2 e⁻ (X = Cl)", "ωB97M-V": 12.04, "PBE0-D3(BJ)": 12.12, "r²SCAN-D4": 12.16, "B2GP-PLYP-D3(BJ)": 11.97, "CCSD(T)": 12.02}, {"member": "e⁻ + SiHBrI → SiHI⁺ + Br + 2 e⁻ (X = Br)", "ωB97M-V": 11.28, "PBE0-D3(BJ)": 11.47, "r²SCAN-D4": 11.51, "B2GP-PLYP-D3(BJ)": 11.32, "CCSD(T)": 11.33}], "agreement": {"margin": 0.05, "all methods": {"on_each_member's_sign": {"agree": 3, "disagree": 0}, "on_each_pair's_order": {"agree": 3, "disagree": 0}}, "PBE0-D3(BJ) against ωB97M-V": {"on_each_member's_sign": {"agree": 3, "disagree": 0}, "on_each_pair's_order": {"agree": 3, "disagree": 0}, "mean_difference": 0.0767, "mean_absolute_difference_as_percent_of_the_mean_size": 0.8, "mean_absolute_difference_in_changes_between_members_as_percent_of_their_mean_size": 9.4}, "r²SCAN-D4 against ωB97M-V": {"on_each_member's_sign": {"agree": 3, "disagree": 0}, "on_each_pair's_order": {"agree": 3, "disagree": 0}, "mean_difference": 0.15, "mean_absolute_difference_as_percent_of_the_mean_size": 1.2, "mean_absolute_difference_in_changes_between_members_as_percent_of_their_mean_size": 5.3}, "B2GP-PLYP-D3(BJ) against ωB97M-V": {"on_each_member's_sign": {"agree": 3, "disagree": 0}, "on_each_pair's_order": {"agree": 3, "disagree": 0}, "mean_difference": -0.0167, "mean_absolute_difference_as_percent_of_the_mean_size": 0.4, "mean_absolute_difference_in_changes_between_members_as_percent_of_their_mean_size": 4.5}, "CCSD(T) against ωB97M-V": {"on_each_member's_sign": {"agree": 3, "disagree": 0}, "on_each_pair's_order": {"agree": 3, "disagree": 0}, "mean_difference": 0.03, "mean_absolute_difference_as_percent_of_the_mean_size": 0.4, "mean_absolute_difference_in_changes_between_members_as_percent_of_their_mean_size": 3.3}}}, {"quantity": "the threshold at 0 K of dissociative attachment, with the electron on what remains, in eV", "methods_and_checks": ["A threshold is the least energy that an electron has to bring for the parts at rest, with no barrier or resonance calculated, and a negative one means that the step gives out energy. Single points in PySCF, in a triple-zeta basis with diffuse functions (quadruple zeta for CCSD(T)), on ωB97X-D3(BJ) structures, with a shared spin–orbit shift and, unless the value is vertical, zero-point energy. A member may never have been made. Each ion has the lowest form that any start reached. Other isomers weren't searched for, and may lie lower. Thresholds of attachment aren't checked against measurements."], "members": [{"member": "e⁻ + SiHFI → SiHI⁻ + F (X = F)", "ωB97M-V": 3.52, "PBE0-D3(BJ)": 3.45, "r²SCAN-D4": 3.61, "B2GP-PLYP-D3(BJ)": 3.62, "CCSD(T)": 3.54}, {"member": "e⁻ + SiHClI → SiHI⁻ + Cl (X = Cl)", "ωB97M-V": 1.83, "PBE0-D3(BJ)": 1.88, "r²SCAN-D4": 1.94, "B2GP-PLYP-D3(BJ)": 1.89, "CCSD(T)": 1.77}, {"member": "e⁻ + SiHBrI → SiHI⁻ + Br (X = Br)", "ωB97M-V": 1.07, "PBE0-D3(BJ)": 1.24, "r²SCAN-D4": 1.29, "B2GP-PLYP-D3(BJ)": 1.23, "CCSD(T)": 1.07}], "agreement": {"margin": 0.05, "all methods": {"on_each_member's_sign": {"agree": 3, "disagree": 0}, "on_each_pair's_order": {"agree": 3, "disagree": 0}}, "PBE0-D3(BJ) against ωB97M-V": {"on_each_member's_sign": {"agree": 3, "disagree": 0}, "on_each_pair's_order": {"agree": 3, "disagree": 0}, "mean_difference": 0.05, "mean_absolute_difference_as_percent_of_the_mean_size": 4.5, "mean_absolute_difference_in_changes_between_members_as_percent_of_their_mean_size": 9.8}, "r²SCAN-D4 against ωB97M-V": {"on_each_member's_sign": {"agree": 3, "disagree": 0}, "on_each_pair's_order": {"agree": 3, "disagree": 0}, "mean_difference": 0.14, "mean_absolute_difference_as_percent_of_the_mean_size": 6.5, "mean_absolute_difference_in_changes_between_members_as_percent_of_their_mean_size": 5.3}, "B2GP-PLYP-D3(BJ) against ωB97M-V": {"on_each_member's_sign": {"agree": 3, "disagree": 0}, "on_each_pair's_order": {"agree": 3, "disagree": 0}, "mean_difference": 0.107, "mean_absolute_difference_as_percent_of_the_mean_size": 5.0, "mean_absolute_difference_in_changes_between_members_as_percent_of_their_mean_size": 4.1}, "CCSD(T) against ωB97M-V": {"on_each_member's_sign": {"agree": 3, "disagree": 0}, "on_each_pair's_order": {"agree": 3, "disagree": 0}, "mean_difference": -0.0133, "mean_absolute_difference_as_percent_of_the_mean_size": 1.2, "mean_absolute_difference_in_changes_between_members_as_percent_of_their_mean_size": 3.3}}}]}